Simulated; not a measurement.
{"series": "Hf on Cd's site in different crystals", "what_changes": "the host, in order of its band gap", "about": "These values are gathered from the members' own records, and the series may have further members that aren't given here. A pair of members is compared in the methods that have both. The methods disagree on it if two put it in opposite orders, each by more than any stated margin, and it's otherwise too close to tell if one is within that margin. Signs are counted likewise. A percentage is null where the mean size is within the margin. Agreement between methods doesn't show that they're right.", "quantities": [{"quantity": "the donor level, at which it stops being positive, in eV below the conduction-band bottom", "methods_and_checks": ["Each member is one guest atom in a supercell at one k-point, corrected for the cell's size, and usually by a larger cell in r²SCAN, which in narrow gaps has four. With VASP its structures were searched for in PBEsol and relaxed in r²SCAN, with rVV10 where that is named. The hybrids HSE06 and DD-RSH-CAM, in our DFT code, start mainly from those and from each other's, and r²SCAN's levels are set against HSE06's band edges, so the three aren't independent. Spin–orbit coupling is left out. Where an element has several sites, members may be on different ones. A value that isn't settled is left out, and the members' own records have further doubts. On 104 measured levels r²SCAN was 14% of the gap off on average, which passed our mark. It missed on 3d metals on a site and in Ge. On 105 measured levels HSE06 was 13% of the gap off on average, which passed our mark. It missed on 3d metals on a site, on interstitials and in Ge. On 98 measured levels DD-RSH-CAM was 16% of the gap off on average, which passed our mark. It missed on 3d metals on a site, on interstitials, in Ge, on single acceptors, on interstitial hydrogen and on 3d metals. The tests of the method as it's run here weren't blind: the calculation, and our rules for which values count, were refined after results on those cases had been seen, though nothing was fitted to them. In earlier blind tests against measurement, all three passed our mark on hydrogen and missed it on single donors, and r²SCAN passed it on 3d metals and missed it on single acceptors. A level in the gap is never negative, so the tally of signs says nothing here."], "members": [{"member": "CdSe (P6_3mc)", "note": "A hydrogen-like model gives it in each method.", "r²SCAN+rVV10": 0.02, "HSE06": 0.02, "DD-RSH-CAM": 0.02}, {"member": "CdTe (F-43m)", "note": "It isn't settled in r²SCAN+rVV10 and HSE06.", "DD-RSH-CAM": 0.04}, {"member": "CdS (F-43m)", "note": "A hydrogen-like model gives it in each method.", "r²SCAN": 0.03, "HSE06": 0.03, "DD-RSH-CAM": 0.03}, {"member": "CdS (P6_3mc)", "note": "A hydrogen-like model gives it in each method.", "r²SCAN+rVV10": 0.03, "HSE06": 0.03, "DD-RSH-CAM": 0.03}, {"member": "Mg3CdTe4 (P-43m)", "r²SCAN+rVV10": 0.46, "HSE06": 0.43, "DD-RSH-CAM": 0.77}], "agreement": {"margin": 0.05, "all methods": {"on_each_member's_sign": {"agree": 1, "disagree": 0, "too_close_to_tell": 3}, "on_each_pair's_order": {"agree": 3, "disagree": 0, "too_close_to_tell": 3}}, "HSE06 against DD-RSH-CAM": {"on_each_member's_sign": {"agree": 1, "disagree": 0, "too_close_to_tell": 3}, "on_each_pair's_order": {"agree": 3, "disagree": 0, "too_close_to_tell": 3}, "mean_difference": -0.085, "mean_absolute_difference_as_percent_of_the_mean_size": 40.0, "mean_absolute_difference_in_changes_between_members_as_percent_of_their_mean_size": 45.3}, "r²SCAN+rVV10 against DD-RSH-CAM": {"on_each_member's_sign": {"agree": 1, "disagree": 0, "too_close_to_tell": 2}, "on_each_pair's_order": {"agree": 2, "disagree": 0, "too_close_to_tell": 1}, "mean_difference": -0.103, "mean_absolute_difference_as_percent_of_the_mean_size": 37.8, "mean_absolute_difference_in_changes_between_members_as_percent_of_their_mean_size": 41.3}}}, {"quantity": "formation energy from the elements at 0 K, with the Fermi level in mid-gap, in eV", "methods_and_checks": ["The guest comes from its element at 0 K, and any atom that it replaces returns to its own, so no compound limits their chemical potentials. The Fermi level is in the middle of HSE06's gap, and each method has its own lowest charge there. The elements have r²SCAN's structures and magnetic orders in each method, but for weak moments and moves worth under 0.05 eV, and any change that r²SCAN found in a larger supercell is added in each. Unless it's noted otherwise, the r²SCAN and rev-vdW-DF2 values are VASP's, shifted by our DFT code's difference from it on single points in r²SCAN. The HSE06 value comes from the same code and supercells as its levels, with no dispersion forces. The rev-vdW-DF2 value comes from single points in VASP on r²SCAN's structures and spins, at each charge within 0.5 eV of the lowest in r²SCAN. HSE06's and rev-vdW-DF2's formation energies haven't been checked against measurements."], "members": [{"member": "CdSe (P6_3mc)", "note": "HSE06's value rests on elemental Hf, and a hybrid is poorly suited to a metal with partly filled d bands.", "r²SCAN+rVV10": -1.37, "HSE06": -1.4, "rev-vdW-DF2": -1.25}, {"member": "CdTe (F-43m)", "note": "HSE06's value rests on elemental Hf, and a hybrid is poorly suited to a metal with partly filled d bands.", "r²SCAN+rVV10": 0.32, "HSE06": 0.39, "rev-vdW-DF2": 0.41}, {"member": "CdS (F-43m)", "note": "HSE06's value rests on elemental Hf, and a hybrid is poorly suited to a metal with partly filled d bands.", "r²SCAN": -2.25, "HSE06": -2.21, "rev-vdW-DF2": -2.02}, {"member": "CdS (P6_3mc)", "note": "HSE06's value rests on elemental Hf, and a hybrid is poorly suited to a metal with partly filled d bands.", "r²SCAN+rVV10": -2.02, "HSE06": -2.04, "rev-vdW-DF2": -1.84}, {"member": "Mg3CdTe4 (P-43m)", "note": "HSE06's value rests on elemental Hf, and a hybrid is poorly suited to a metal with partly filled d bands.", "r²SCAN+rVV10": 0.99, "HSE06": 1.08, "rev-vdW-DF2": 1.07}], "agreement": {"margin": 0.1, "all methods": {"on_each_member's_sign": {"agree": 5, "disagree": 0}, "on_each_pair's_order": {"agree": 10, "disagree": 0}}, "rev-vdW-DF2 against HSE06": {"on_each_member's_sign": {"agree": 5, "disagree": 0}, "on_each_pair's_order": {"agree": 10, "disagree": 0}, "mean_difference": 0.11, "mean_absolute_difference_as_percent_of_the_mean_size": 8.0, "mean_absolute_difference_in_changes_between_members_as_percent_of_their_mean_size": 6.5}, "r²SCAN+rVV10 against HSE06": {"on_each_member's_sign": {"agree": 4, "disagree": 0}, "on_each_pair's_order": {"agree": 6, "disagree": 0}, "mean_difference": -0.0275, "mean_absolute_difference_as_percent_of_the_mean_size": 4.3, "mean_absolute_difference_in_changes_between_members_as_percent_of_their_mean_size": 4.0}}}]}